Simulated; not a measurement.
{"formula": "Sr7Mn4O15", "space_group": "P2_1/c", "property": "orbital make-up of the electronic states", "method": {"name": "r²SCAN+U (U = 1.7 eV on Mn), with Löwdin's projections of the states", "program": "our DFT code", "known_error": "In our tests on eleven compounds of Cr to Ni, VASP's U, which acts on other orbitals than our DFT code's, gave the d states 1 to 9 points more of the valence edge, in one made the lowest empty state another band's, and moved the d states' centre up by up to 0.4 eV and the anion's p down by up to 0.6 in the five where those were compared, while another choice of orbitals often changes a share by 10 to 60% of itself."}, "notes": ["Our DFT code projects the states on free atoms' orbitals, made orthogonal by Löwdin's method, and our own script averages over energy, so counts and shares are approximate.", "A shell's centre is the mean energy of the middle 80% of its filled states, over all its element's atoms, and its marks are the means around their 10% and 90% points. Its count includes its share of the bonds, so a formally empty shell has one too.", "What a shell has below the lowest energy that is counted, as in the 2s bands of N, O and F, is left out, so its count can be short.", "Energies are from the valence-band top, and states are counted down to −12 eV. A shell may have gaps between its marks, so its centre is a mean and needn't be a level. Weight in a distant band can pull a mark far out, and the centre too.", "The U lowers the filled states of the shell that it acts on and raises the empty ones, so these figures depend on its size.", "The shares of the highest filled and the lowest empty state are means over any states that are degenerate with them. Those within 0.3 eV can differ, since a flatter band nearby can outweigh that state.", "The rest of the states lies in shells that aren't named, such as most elements' outer s, or in no orbital, as between the atoms. Most metals' empty p shells aren't projected on, so their neighbours' counts and shares take in part of that weight.", "The empty d shell of Sr is projected on for the shares, and not for the counts.", "The d shell of Sr is wide enough to take in part of the neighbours' states, so its weight in the filled states can be too high.", "The remaining notes are on the crystal's structure and ground state.", "In our tests on oxides, the gap in r²SCAN with a U missed measured ones by 0.5 eV on average, and was about as often too wide as too narrow.", "r²SCAN+U can choose the wrong magnetic order, or give one to a crystal that really has none."], "values": {"filled_shells": {"Mn 3d": {"electrons_per_atom": 4.8, "centre_eV": -3.5, "lower_mark_eV": -5.1, "upper_mark_eV": -0.6}, "O 2p": {"electrons_per_atom": 5.1, "centre_eV": -1.89, "lower_mark_eV": -4.3, "upper_mark_eV": -0.3}}, "shares_within_0.3_eV_of_the_valence_band_top_percent": {"O 2p": 84, "Mn 3d": 10, "Sr 4d": 3, "the rest": 2}, "shares_within_0.3_eV_of_the_conduction_band_bottom_percent": {"Mn 3d": 59, "O 2p": 30, "Sr 4d": 4, "the rest": 7}, "shares_of_the_highest_filled_state_percent": {"O 2p": 96, "Sr 4d": 2, "Mn 3d": 1, "the rest": 1}, "shares_of_the_lowest_empty_state_percent": {"Mn 3d": 63, "O 2p": 25, "Sr 4d": 4, "the rest": 8}}, "structure": {"cell": {"a": 6.821, "b": 9.629, "c": 10.378, "beta": 91.85}, "sites": [["Sr", "2a", 0, 0, 0], ["Sr", "4e", 0.1493, 0.1497, 0.303], ["Sr", "4e", 0.3223, 0.0026, 0.6677], ["Sr", "4e", 0.4982, 0.6859, 0.4655], ["Mn", "4e", 0.0758, 0.666, 0.9259], ["Mn", "4e", 0.2784, 0.6693, 0.7212], ["O", "2c", 0, 0, 0.5], ["O", "4e", 0.007, 0.6008, 0.7537], ["O", "4e", 0.1629, 0.245, 0.5479], ["O", "4e", 0.1784, 0.6754, 0.3377], ["O", "4e", 0.1831, 0.7246, 0.083], ["O", "4e", 0.3372, 0.5818, 0.8842], ["O", "4e", 0.3396, 0.5185, 0.6237], ["O", "4e", 0.476, 0.2473, 0.7879]], "relaxed_in": "r²SCAN+U (U = 1.7 eV on Mn)", "starting_structure": "a calculated one from the Materials Project"}, "ground_state": {"method": "r²SCAN+U", "program": "our DFT code", "energy_above_hull_meV_per_atom": 0, "magnetic_order": "antiferromagnetic"}, "run_times": {"this_property": ["Our DFT code, r²SCAN+U single point with density of states, 2 runs (52 atoms, 36 k-points, 288-point k-mesh for the density of states, spin-polarised): 16 min each on 16 vCPUs (AMD EPYC).", "Of these, the runs added for the analysis of the shells (methods run: r²SCAN+U) used 4.3 vCPU-hours.", "Of these, the runs added for the analysis of the band edges (methods run: r²SCAN+U) used 4.4 vCPU-hours.", "A calculation may also rest on runs that weren't added for it."]}}